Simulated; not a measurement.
{"formula": "Ca5MnO6", "space_group": "C2/m", "property": "magnetocrystalline anisotropy and orbital moments", "method": {"name": "r²SCAN with spin–orbit coupling, in the projected form, by second variation", "program": "dft", "known_error": "On insulators with first-row d³ or high-spin d⁵ ions in our tests, it missed the measured anisotropy by up to 0.35 meV per magnetic atom. On eight of those in the DFT code, second variation missed by up to 0.13 meV, which was half of that crystal's measured value, and gave the wrong sign for one with a tiny anisotropy. r²SCAN has no unique form for spins that can tilt. On 60 random magnets with small cells, in the DFT code but with older PAW data and coarser k-meshes, the spin–orbit part in its multicollinear form, which we trust less, differed from the projected form's by a median of 21%, and had the other sign for 6. In the projected form, second variation came within 10% of self-consistent runs for 56 of the 58 of those that had both."}, "notes": ["These values belong to the calculated collinear order, which may well not be the real one, and another order would have others.", "The anisotropy is for 0 K, and includes the dipolar energy. We haven't tested the orbital moments against measurements.", "An element's sites are numbered as they come in the structure.", "The remaining notes are on the crystal's structure and ground state.", "In our tests on oxides of divalent Mn or Ni, the gap in r²SCAN with a U was mostly too narrow, by up to 1.8 eV.", "r²SCAN+U can choose the wrong magnetic order, or give one to a crystal that really has none."], "caution": "The crystal's structure or ground state is in some doubt; see the notes after the results.", "values": {"anisotropy_constant_MJ_per_m3": 0.0, "anisotropy_energy_meV_per_magnetic_atom": 0.0, "hard_axis": "[0.32 0 1]", "direction_is_clear_of_the_known_error": false, "orbital_moments_μB": {"spins along b": {"Mn": 0.003}, "spins along [1 0 0.01]": {"Mn": 0.003}}}, "structure": {"cell": {"a": 5.801, "b": 10.053, "c": 5.796, "beta": 109.44}, "sites": [["Ca", "2a", 0, 0, 0], ["Ca", "4g", 0, 0.3353, 0], ["Ca", "4h", 0, 0.167, 0.5], ["Mn", "2d", 0, 0.5, 0.5], ["O", "4i", 0.2557, 0, 0.745], ["O", "8j", 0.2459, 0.3367, 0.7474]], "relaxed_in": "r²SCAN+U (U = 1.7 eV on Mn)", "starting_structure": "a calculated one from the Alexandria database"}, "ground_state": {"method": "r²SCAN+U", "program": "dft", "energy_above_hull_meV_per_atom": 15, "magnetic_order": "antiferromagnetic", "kind_of_order_is_decided_in_this_method": false}, "notes_on_the_results": {"notes": ["In the calculated order, spins are opposed in 1/4 of the Mn–Mn pairs at 5.80 Å and in all at 6.70 Å. The real crystal's pattern can be another.", "Spin–orbit coupling is added to the collinear state by second variation. In r²SCAN the spin moments within atomic spheres are Mn ±4.32, O1 ±0.04, O2 ±0.04 μB. This calculation leaves out the U, so its moments and gap differ from the ground state's. Without spin–orbit coupling, and on a rough k-mesh, the gap is about 3.0 eV.", "The easiest direction comes out as b. Spins along [1 0 0.01] cost 0.0000 meV per magnetic atom more, and along [0.32 0 1], the hardest, 0.0554. The barrier between the first two is K = 0.0000 MJ/m³. K is too near its error, so which direction is easier isn't settled.", "In meV per magnetic atom, the energy along [1 0 0.01] less that along b is made of −0.0007 from spin–orbit coupling in second variation and +0.0007 from the dipolar fields between the atoms (without a sample's shape). Half the change in each element's spin–orbit energy is Ca +0.0000, Mn −0.0010, O +0.0002. That splits what two elements cause together equally between them, and would add up to the first part if second order were exact.", "Orbital moments are means over a site's atoms, projected on orthogonalised (Löwdin) atomic orbitals, in second variation, and positive where parallel to the atom's spin.", "The dipolar part is summed over the spin density of the run without spin–orbit coupling. It leaves out each atom's field on itself, taking an atom to be all the points that lie nearest to it. With touching spheres as the atoms, it would be +0.0011 meV per magnetic atom, in place of +0.0007.", "In its projected form, r²SCAN sees the spin density only along the direction that is being tested, so a tilt of the spins away from that direction has no exchange field.", "The finest k-mesh has 240 points, with a smearing of 0.05 eV. The directions are compared by their free energies at that smearing. The PAW data and the cutoff, of 594 eV, are the defaults of the DFT code.", "The remaining notes are on the crystal's structure and ground state.", "The magnetic order is undecided, since the lowest states are too close to rank with confidence.", "The gap depends on the order: in r²SCAN+U and on the same k-points, another state, with a net moment of 5.0 μB per formula unit, has a gap that is 0.36 eV narrower."]}, "run_times": {"this_property": ["r²SCAN single point (24 atoms, 30 k-points, spin-polarised): 42 s on 4 vCPUs (Intel Xeon).", "NumPy and SciPy, dipolar sum over the spin density: 32 s on 4 vCPUs (Intel Xeon).", "r²SCAN single point with force-theorem magnetic anisotropy, continued from the converged state, 2 runs (24 atoms, 30 k-points, spin-polarised): 2.0 min and 6.6 min (240-point k-mesh for the non-self-consistent bands) on 4 vCPUs (Intel Xeon).", "Together these used 39 vCPU-minutes."]}}